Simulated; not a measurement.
{"formula": "Al3BN4", "space_group": "Cm", "property": "Seebeck coefficient against doping and temperature", "of": {"carriers": "holes"}, "method": {"name": "Boltzmann equation at a constant relaxation time, on HSE06's bands with spin–orbit coupling, as our own script fitted them to its levels and r²SCAN's", "program": "The DFT code and BoltzTraP2 26.3.1"}, "notes": ["BoltzTraP2 interpolated the bands from 476 k-points that symmetry leaves distinct, and misses further points near the edges by about 1 meV.", "Each mass is that of one parabolic band with as many holes and the same conductivity or Seebeck coefficient.", "The values without an axis are for grains of all orientations side by side. In so low a symmetry the axes are the conductivity's principal ones, which are found anew at each doping and temperature.", "While one sign of carrier conducts, the coefficient depends on how the relaxation time changes with energy, and not on its length. The second set of values has scattering in proportion to the density of states, which in doped crystals missed measurements by more, nearly always falling short, and sometimes had the wrong sign.", "Doping only moves the Fermi level in the static crystal's bands, which is crude at 10²¹ per cm³. Phonon drag and polarons are left out, and whether the crystal can be so doped or so heated isn't calculated.", "The remaining notes are on the crystal's structure and ground state.", "The gap in r²SCAN is typically 20 to 30% too narrow, by our tests."], "caution": "Some of these results are doubtful; see the notes after them.", "structure": {"cell": {"a": 10.835, "b": 2.993, "c": 5.17, "beta": 117.64}, "sites": [["Al", "2a", 0, 0, 0], ["Al", "2a", 0.2391, 0, 0.5791], ["Al", "2a", 0.4838, 0, 0.4781], ["B", "2a", 0.7332, 0, 0.0493], ["N", "2a", 0.0495, 0, 0.3857], ["N", "2a", 0.2869, 0, 0.2625], ["N", "2a", 0.5668, 0, 0.8904], ["N", "2a", 0.7998, 0, 0.8281]], "relaxed_in": "r²SCAN", "starting_structure": "an ordered model of a disordered alloy, made by putting other elements into a structure from the Materials Project or the Crystallography Open Database and relaxing it with the learned potential PET-OMat"}, "values": {"net_doping_per_cm3": [1e+18, 1e+19, 1e+20, 1e+21], "seebeck_coefficient_microvolt_per_K": {"300 K": [580, 383, 200, 86], "600 K": [707, 509, 317, 157], "900 K": [784, 586, 390, 211]}, "seebeck_coefficient_with_scattering_by_density_of_states_microvolt_per_K": {"300 K": [509, 313, 131, 36], "600 K": [616, 419, 227, 79], "900 K": [688, 490, 296, 128]}, "seebeck_coefficient_by_axis_microvolt_per_K": {"best conducting": {"300 K": [561, 364, 178, 72], "600 K": [679, 482, 290, 138], "900 K": [758, 561, 366, 193]}, "second": {"300 K": [623, 427, 244, 100], "600 K": [748, 550, 355, 176], "900 K": [812, 614, 417, 229]}, "third": {"300 K": [636, 439, 250, 101], "600 K": [747, 549, 354, 174], "900 K": [810, 612, 415, 226]}}, "conductivity_over_relaxation_time_1e18_per_ohm_m_s": {"300 K": [0.021, 0.21, 1.9, 15], "600 K": [0.017, 0.17, 1.6, 15], "900 K": [0.015, 0.15, 1.5, 14]}, "conductivity_over_relaxation_time_by_axis_1e18_per_ohm_m_s": {"best conducting": {"300 K": [0.046, 0.45, 4.0, 24], "600 K": [0.03, 0.3, 2.9, 22], "900 K": [0.023, 0.23, 2.3, 20]}, "second": {"300 K": [0.01, 0.11, 1.1, 14], "600 K": [0.012, 0.12, 1.2, 13], "900 K": [0.013, 0.13, 1.3, 13]}, "third": {"300 K": [0.0068, 0.068, 0.72, 8.9], "600 K": [0.0081, 0.081, 0.82, 8.7], "900 K": [0.0083, 0.083, 0.84, 8.4]}}, "fermi_level_below_the_valence_band_top_eV": {"300 K": [-0.11, -0.05, 0.02, 0.14], "600 K": [-0.29, -0.17, -0.04, 0.11], "900 K": [-0.49, -0.32, -0.13, 0.07]}, "conductivity_mass_in_electron_masses": {"300 K": [1.3, 1.4, 1.4, 1.8], "600 K": [1.7, 1.7, 1.7, 1.9], "900 K": [1.9, 1.9, 1.9, 2.1]}, "seebeck_mass_in_electron_masses": {"300 K": [1.9, 2.0, 2.1, 3.0], "600 K": [2.6, 2.6, 2.7, 3.3], "900 K": [3.2, 3.2, 3.2, 3.5]}, "highest_power_factor_over_relaxation_time_1e10_W_per_m_K2_s": {"300 K": 11, "600 K": 36, "900 K": 61}, "doping_at_that_power_factor_per_cm3": {"300 K": 1e+21, "600 K": 1e+21, "900 K": 1e+21}, "seebeck_coefficient_at_that_power_factor_microvolt_per_K": {"300 K": 86, "600 K": 157, "900 K": 211}, "with_a_coefficient_of_at_least_100_microvolt_per_K": {"highest_power_factor_over_relaxation_time_1e10_W_per_m_K2_s": {"300 K": 11}, "doping_at_that_power_factor_per_cm3": {"300 K": 7e+20}, "seebeck_coefficient_at_that_power_factor_microvolt_per_K": {"300 K": 100}}, "gap_of_these_bands_eV": 5.29}, "ground_state": {"method": "r²SCAN", "program": "dft", "energy_above_hull_meV_per_atom": 259, "magnetic_order": "none"}, "notes_on_the_results": {"notes": ["The bands are r²SCAN's, corrected by a fit to HSE06's own levels at 76 k-points. Near the edges the fit misses a point that is left out of it by about 5 meV, on average.", "The bands have a gap of 5.29 eV, against a gap of 4.51 eV in r²SCAN with spin–orbit coupling.", "Within 0.3 eV of their top, the valence bands have maxima at Γ (one valley), at Γ (one valley, 0.08 eV lower) and at Γ (one valley, 0.24 eV lower).", "The highest power factor is sought among the dopings of 10¹⁷ to 10²¹ per cm³ that give the coefficient the carriers' own sign, and leave the Fermi level within 0.5 eV of the gap. At 300, 600 and 900 K it is still rising at one of those limits. At 300 K its coefficient is under 100 μV/K in size, so the carriers' own conduction of heat would leave a poor thermoelectric."], "on_the_method": {"known_error": "In our only tests with gaps over 1 eV in r²SCAN, on three oxides and TiCoSb, whose gaps reach 2.2 eV, it fell short of all 14 measured coefficients, typically by a third."}}, "run_times": {"this_property": ["r²SCAN+SOC single point with band energies, 6 runs (8 atoms, 135 k-points): from 7 s (bands at 28 k-points) to 12 s (bands at 223 k-points) on 16 vCPUs (AMD EPYC), summing to 51 s.", "Gaussian-process model of a hybrid's correction to the bands, 3 runs: 2 to 3 s each on 4 vCPUs (AMD EPYC), summing to 7 s.", "HSE06+SOC single point with band energies, 2 runs (8 atoms, 80 k-points, light settings): 37 s (bands at 20 k-points) and 50 s (bands at 28 k-points) on 16 vCPUs (AMD EPYC).", "BoltzTraP2, band interpolation and Boltzmann transport (8 atoms, 14 bands, 476 irreducible k-points): 16 s on 4 vCPUs (AMD EPYC).", "BoltzTraP2, band interpolation and search for valleys (8 atoms, 14 bands, 476 irreducible k-points): 10 s on 4 vCPUs (AMD EPYC).", "Together these used 39 vCPU-minutes."]}}